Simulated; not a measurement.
{"formula": "VAs2O7", "space_group": "P2_1", "property": "lattice thermal conductivity", "of": {"temperature_K": 600}, "method": {"name": "the phonons' Boltzmann equation with three-phonon, four-phonon and isotope scattering but none by spins, and wave-like tunnelling between branches, on forces from r²SCAN+U", "program": "The DFT code, phono3py 4.13 and FourPhonon 1.3, with our own scripts for the force constants", "known_error": "In our test of r²SCAN near 300 K on 7 crystals with such strongly damped phonons, it was typically a factor of 1.4 from the measured value, and mostly too low. None of those was a metal or a magnet, or held hydrogen."}, "notes": ["The crystal is taken as perfectly ordered, and any mixing of its elements on one kind of site, as in a solid solution, would usually lower the conductivity, and greatly if their masses differ widely.", "The conductivity is a mean over directions, for the perfect lattice as it is at 0 K, whether or not that survives to this temperature.", "The force constants were fitted to the forces in 70 randomly displaced supercells, with Born charges found by perturbation theory with PBEsol+U, on the crystal as relaxed in that, with a U of 2.4 eV on V.", "The forces are those of the antiferromagnetic state that was calculated, at 0 K. Heat that the spins carry is left out, and so is their scattering of phonons. That scattering would lower the lattice's part, above all where the spins are disordered. In our test at 300 K, MnF₂, MnO and MnTe, and NiO and Fe₂O₃ with a U, came out at 0.7 to 1.4 times their measured conductivities, but Cr₂O₃ at 3.4 times.", "The strongest bonds set the cubic forces' share, which says little of a loosely held atom.", "The carriers' medians are weighted by the heat that each mode carries, and that of the free path needn't be the product of the other two. These medians follow whichever modes still carry the heat, so more scattering can raise them.", "Branches are counted from the lowest at each wavevector.", "The phonons' mesh has 315 wavevectors, and a listed mode's share of the heat is that of all its equivalent wavevectors together. The modes nearest Γ also stand for the longer waves that the mesh misses, so their shares, and those of the lowest frequencies, depend on the mesh. The four-phonon rates are sampled at random, so the lifetime and share of a mode that is scattered mostly that way can be far off.", "Tunnelling between branches is in the conductivity, and is left out of the shares of the heat and of the medians.", "An element's sites are numbered in the order in which the structure lists them.", "The heat capacity and the diffusivity too are the vibrations' alone.", "Wavevectors q are in the reciprocal axes of the conventional cell.", "The remaining notes are on the crystal's structure and ground state.", "r²SCAN+U can choose the wrong magnetic order, or give one to a crystal that really has none.", "A U can give moments to a compound with one d electron that really has none, as it does the metal SrVO₃, and VO₂, whose ions really pair."], "caution": "Some of these results are doubtful; see the notes after them.", "values": {"conductivity_W_per_m_K": 1.7, "conductivity_by_axis_W_per_m_K": {"a": 2.1, "b": 1.4, "c": 1.7}, "principal_conductivities_W_per_m_K": [1.3, 1.4, 2.2], "isotopically_pure_conductivity_W_per_m_K": 1.7, "conductivity_in_100_nm_grains_W_per_m_K": 1.5, "conductivity_by_axis_within_one_100_nm_grain_W_per_m_K": {"a": 1.9, "b": 1.4, "c": 1.5}, "frequency_below_which_heat_is_carried_in_100_nm_grains_cm-1": {"50%": 67, "90%": 303}, "percent_of_heat_by_the_lowest_three_branches_in_100_nm_grains": 56, "lattice_thermal_diffusivity_mm2_per_s": 0.61, "isochoric_heat_capacity_MJ_per_m3_K": 2.7, "heat_carriers": {"median_free_path_nm": 4.9, "median_speed_km_per_s": 2.4, "median_lifetime_ps": 2.0, "percent_of_heat_capacity_that_carries_half_the_heat": 0.91}, "frequency_below_which_heat_is_carried_cm-1": {"50%": 57, "90%": 283}, "percent_of_heat_by_frequency_cm-1": {"0 to 50": 43, "50 to 100": 27, "100 to 150": 8, "150 to 200": 5, "200 to 250": 4, "250 to 300": 4, "300 to 350": 2, "350 to 400": 1, "400 to 450": 2, "over 450": 3}, "percent_of_heat_by_branch": {"1": 17, "2": 21, "3": 24, "4": 5, "5": 3, "6": 3, "7 to 60": 28}, "modes_that_carry_the_most_heat": [{"branch": 3, "at": "q = (1/9, 0, 0)", "equivalent_wavevectors": 2, "frequency_cm-1": 45, "speed_km_per_s": 6.1, "lifetime_ps": 9.8, "percent_of_heat": 6.7}, {"branch": 3, "at": "q = (0, 0, 1/7)", "equivalent_wavevectors": 2, "frequency_cm-1": 33, "speed_km_per_s": 5.3, "lifetime_ps": 12, "percent_of_heat": 5.2}, {"branch": 2, "at": "q = (1/9, 0, −1/7)", "equivalent_wavevectors": 2, "frequency_cm-1": 34, "speed_km_per_s": 3.5, "lifetime_ps": 10, "percent_of_heat": 2.2}, {"branch": 2, "at": "q = (0, 1/5, 0)", "equivalent_wavevectors": 2, "frequency_cm-1": 36, "speed_km_per_s": 4.0, "lifetime_ps": 6.1, "percent_of_heat": 2.1}, {"branch": 2, "at": "q = (1/9, 0, 0)", "equivalent_wavevectors": 2, "frequency_cm-1": 24, "speed_km_per_s": 3.2, "lifetime_ps": 11, "percent_of_heat": 2.0}, {"branch": 3, "at": "q = (0, 1/5, 0)", "equivalent_wavevectors": 2, "frequency_cm-1": 37, "speed_km_per_s": 4.0, "lifetime_ps": 5.6, "percent_of_heat": 1.9}, {"branch": 1, "at": "q = (1/9, 0, −1/7)", "equivalent_wavevectors": 2, "frequency_cm-1": 25, "speed_km_per_s": 2.8, "lifetime_ps": 13, "percent_of_heat": 1.9}, {"branch": 2, "at": "q = (1/9, 1/5, 0)", "equivalent_wavevectors": 4, "frequency_cm-1": 36, "speed_km_per_s": 3.2, "lifetime_ps": 4.9, "percent_of_heat": 1.7}], "heat_capacity_weighted_anharmonic_linewidth_percent_of_frequency": 5.2, "cubic_forces_at_classical_thermal_displacements_percent_of_harmonic": 21, "four_phonon_percent_of_heat_carrying_phonons_scattering": 29, "tunnelling_percent_of_conductivity": 42}, "structure": {"cell": {"a": 4.957, "b": 7.979, "c": 7.265, "beta": 106.88}, "sites": [["V", "2a", 0.2124, 0, 0.2274], ["As", "2a", 0.2184, 0.2722, 0.5931], ["As", "2a", 0.4031, 0.6749, 0.009], ["O", "2a", 0.1099, 0.1698, 0.386], ["O", "2a", 0.0715, 0.8218, 0.3415], ["O", "2a", 0.156, 0.5277, 0.9537], ["O", "2a", 0.2818, 0.8677, 0.0233], ["O", "2a", 0.397, 0.1206, 0.7576], ["O", "2a", 0.3817, 0.1791, 0.1317], ["O", "2a", 0.4179, 0.4414, 0.594]], "relaxed_in": "r²SCAN+U (U = 1 eV on V)", "starting_structure": "a calculated one from the Open Quantum Materials Database"}, "ground_state": {"method": "r²SCAN+U", "program": "dft", "energy_above_hull_meV_per_atom": 7, "magnetic_order": "antiferromagnetic"}, "notes_on_the_results": {"notes": ["The direction of the lowest principal value lies 23° from the normal to a and b.", "The conductivity would be 31% higher without four-phonon scattering, and 1% lower in the relaxation-time approximation.", "Our own correction for the longest sound waves, which phono3py's mesh samples poorly, gives 8% of the conductivity.", "The grains' walls are taken to scatter every phonon. The conductivity in grains includes 0.70 W/(m K) of tunnelling, which was calculated again with the walls' scattering added to the modes' widths. The values by axis within one grain include tunnelling.", "Tunnelling isn't calculated again for the mean values without four-phonon scattering and with one isotope of each element, but is held at 0.70 W/(m K).", "By the fitted force constants, the lowest optical mode at Γ is 65 cm⁻¹, with 52% of its kinetic energy on As (28% on As2 and 24% on As1) and 44% on O (11% on O6 and 10% on O1); and the lowest mode of the waves that double the cell, at q = (0, 0, 1/2), is 43 cm⁻¹, with 48% of its kinetic energy on As (24% on As2 and 24% on As1), 38% on O and 14% on V. A mode can be low because its atoms are heavy, so these shares needn't show which atom is held most loosely.", "At 600 K its phonons are strongly damped. Heat then also shifts their frequencies, which is left out, and can change the value by a third or more.", "A separate calculation of its harmonic spectrum, by frozen waves, found no imaginary mode at its own wavevectors."]}, "run_times": {"this_property": ["Drawing of randomly displaced supercells: 7 s on 4 vCPUs (Intel Xeon).", "r²SCAN+U single point, 74 runs (spin-polarised): from 65 s (120 atoms, 4 k-points) to 17 min (200 atoms, 9 k-points) on 16 vCPUs, summing to 5.4 h.", "PBEsol+U single point, 3 runs (40 atoms, spin-polarised): from 18 s (24 k-points) to 40 s (72 k-points) on 16 vCPUs (AMD EPYC), summing to 76 s.", "PBEsol+U search for the lowest filling of the orbitals (40 atoms, 6 k-points, spin-polarised, light settings): 5.0 min on 4 vCPUs (Intel Xeon).", "PBEsol+U relaxation (40 atoms, 24 k-points, spin-polarised, 8 steps): 45 s on 16 vCPUs (AMD EPYC).", "PBEsol+U single point with band energies, 2 runs (40 atoms, 72 k-points, spin-polarised): 62 s (bands at 36 k-points) and 1.7 min (bands at 56 k-points) on 16 vCPUs (AMD EPYC).", "PBEsol+U DFPT permittivity and Born charges with their ground state (40 atoms, 54 k-points, further k-points of its own for the field's response, spin-polarised): 3.1 min on 16 vCPUs (Intel Xeon).", "phono3py and FourPhonon, phonon Boltzmann transport with three-phonon scattering and randomly sampled four-phonon processes, after a fit of force constants to given forces (20 atoms, 315 three-phonon q-points): 15 min on 16 vCPUs (AMD EPYC).", "Together these used 93 vCPU-hours."]}}